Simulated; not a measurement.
{"formula": "Sr3MgGe2", "space_group": "Ibam", "property": "phonon spectrum", "method": {"name": "harmonic phonons by finite displacements in r²SCAN", "program": "The DFT code for the forces and phonopy 4.13 for the interpolation, with our own scripts for the force constants and sums", "known_error": "In our tests of r²SCAN on insulators without moments, the highest optical frequency at Γ, without any longitudinal shift, was typically 1.3% from the measured one (91 crystals) and the entropy at 298 K 1.2% (62), with nine in ten within about 6 and 4%, but one soft polar mode was 30% too low."}, "notes": ["The force constants are from frozen waves at 5 distinct wavevectors, on a superlattice that is at least 13 Å across.", "The LO–TO splitting is from Born charges and ε∞ found by perturbation theory with r²SCAN.", "The optical frequencies at Γ are without the shift of the longitudinal modes.", "The sums over the modes are given whether or not the crystal survives to each temperature, and leave out anharmonicity and thermal expansion.", "An instability between the calculated wavevectors could be missed, as could a weak one to a uniform strain.", "The Debye temperature is that of a Debye spectrum with the same mean frequency, and can lie far from the usual one, which rests on the sound waves.", "The dispersion's lines are in the reciprocal axes of the conventional cell, and run from Γ up to the wave that doubles the primitive cell. A point with * is interpolated, which is least sure for the lowest branches, and can make a real mode imaginary. At ζ = 0 the longitudinal modes have their shift for that direction.", "Wavevectors q are in the reciprocal axes of the conventional cell. After ≡ comes the shortest equivalent one."], "values": {"has_imaginary_modes": false, "highest_frequency_cm-1": 237, "optical_frequencies_at_gamma_cm-1": [50, 59, 64, 64, 68, 75, 80, 89, 94, 95, 106, 107, 111, 116, 118, 123, 125, 126, 127, 137, 141, 141, 143, 156, 159, 161, 181, 181, 190, 214, 216, 230, 234], "highest_longitudinal_frequency_at_gamma_cm-1": 236, "frequencies_at_zone_boundary_cm-1": {"q = (1/2, 1/2, 0)": [30, 44, 47, 48, 58, 63, 64, 66, 79, 84, 85, 91, 92, 104, 105, 107, 114, 119, 119, 125, 130, 135, 138, 141, 142, 150, 157, 157, 169, 181, 181, 185, 215, 222, 229, 237], "q = (0, 0, 1) ≡ (0, 1, 0)": [41, 43, 43, 49, 63, 65, 72, 84, 84, 86, 86, 88, 91, 103, 108, 109, 109, 112, 119, 119, 125, 127, 130, 131, 134, 150, 160, 161, 176, 181, 182, 189, 216, 222, 233, 236], "q = (0, 1/2, 1/2)": [45, 45, 55, 55, 66, 66, 76, 76, 80, 80, 93, 93, 97, 97, 107, 107, 112, 112, 126, 126, 131, 131, 136, 136, 148, 148, 158, 158, 161, 161, 204, 204, 215, 215, 226, 226], "q = (1/2, 0, 1/2)": [56, 56, 56, 56, 58, 58, 71, 71, 75, 75, 87, 87, 88, 88, 108, 108, 115, 115, 127, 127, 140, 140, 143, 143, 148, 148, 158, 158, 160, 160, 200, 200, 211, 211, 232, 232]}, "dispersion_cm-1": {"(ζ, 0, 0)": {"ζ = 0": [0, 0, 0, 54, 59, 64, 64, 68, 75, 80, 89, 94, 95, 106, 107, 113, 116, 118, 123, 125, 126, 127, 137, 141, 143, 144, 156, 161, 178, 181, 181, 190, 216, 223, 230, 234], "ζ = 1/2*": [29, 43, 46, 52, 58, 62, 66, 66, 80, 83, 85, 91, 91, 96, 105, 114, 118, 118, 119, 130, 130, 133, 135, 137, 138, 154, 157, 158, 170, 181, 181, 185, 215, 222, 229, 237], "ζ = 1": [41, 43, 43, 49, 63, 65, 72, 84, 84, 86, 86, 88, 91, 103, 108, 109, 109, 112, 119, 119, 125, 127, 130, 131, 134, 150, 160, 161, 176, 181, 182, 189, 216, 222, 233, 236]}, "(0, ζ, 0)": {"ζ = 0": [0, 0, 0, 50, 59, 64, 64, 68, 75, 80, 89, 94, 95, 106, 110, 111, 116, 118, 123, 125, 126, 127, 141, 141, 143, 151, 156, 159, 175, 181, 181, 190, 214, 216, 230, 236], "ζ = 1/2*": [24, 30, 40, 50, 53, 63, 70, 74, 79, 82, 87, 88, 97, 105, 106, 113, 113, 118, 121, 122, 126, 129, 134, 135, 137, 151, 159, 159, 175, 181, 182, 190, 216, 218, 231, 236], "ζ = 1": [41, 43, 43, 49, 63, 65, 72, 84, 84, 86, 86, 88, 91, 103, 108, 109, 109, 112, 119, 119, 125, 127, 130, 131, 134, 150, 160, 161, 176, 181, 182, 189, 216, 222, 233, 236]}, "(0, 0, ζ)": {"ζ = 0": [0, 0, 0, 50, 64, 64, 68, 75, 80, 80, 89, 94, 95, 106, 107, 111, 116, 123, 125, 125, 126, 127, 137, 141, 141, 143, 156, 159, 161, 181, 190, 201, 214, 216, 230, 234], "ζ = 1/2*": [43, 49, 52, 59, 64, 65, 76, 76, 78, 82, 83, 99, 99, 101, 103, 109, 112, 115, 121, 127, 130, 133, 137, 138, 138, 153, 157, 159, 161, 162, 205, 205, 212, 216, 226, 226], "ζ = 1": [41, 43, 43, 49, 63, 65, 72, 84, 84, 86, 86, 88, 91, 103, 108, 109, 109, 112, 119, 119, 125, 127, 130, 131, 134, 150, 160, 161, 176, 181, 182, 189, 216, 222, 233, 236]}}, "density_of_states": {"bin_width_cm-1": 20, "percent_of_modes": [0, 2, 10, 12, 13, 12, 16, 11, 5, 5, 5, 8]}, "mean_frequency_cm-1": 123, "mean_frequency_by_element_cm-1": {"Sr": 99, "Mg": 199, "Ge": 121}, "debye_temperature_of_the_mean_frequency_K": 236, "widest_gap_cm-1": 0, "zero_point_energy_meV_per_atom": 22.9, "vibrational_free_energy_meV_per_atom": {"50 K": 22, "100 K": 16, "200 K": -10, "298 K": -47, "600 K": -205, "1000 K": -475}, "vibrational_entropy_J_per_K_mol_atoms": {"50 K": 6.2, "100 K": 16.8, "200 K": 31.6, "298 K": 41.0, "600 K": 58.2, "1000 K": 70.8}, "isochoric_heat_capacity_J_per_K_mol_atoms": {"50 K": 10.9, "100 K": 19.0, "200 K": 23.1, "298 K": 24.1, "600 K": 24.7, "1000 K": 24.9}, "isochoric_specific_heat_at_298_K_J_per_g_K": 0.334, "mean_on_site_force_constant_N_per_m": {"Sr": 60, "Mg": 59, "Ge": 70}, "rms_displacement_along_one_axis_at_298_K_Å": {"Sr": 0.127, "Mg": 0.117, "Ge": 0.113}, "rms_displacement_along_one_axis_at_0_K_Å": {"Sr": 0.049, "Mg": 0.063, "Ge": 0.047}, "rms_displacement_by_axis_at_298_K_Å": {"Sr": {"a": 0.124, "b": 0.127, "c": 0.13}, "Mg": {"a": 0.122, "b": 0.11, "c": 0.119}, "Ge": {"a": 0.109, "b": 0.113, "c": 0.116}}}, "structure": {"cell": {"a": 7.493, "b": 14.792, "c": 6.805}, "sites": [["Sr", "4a", 0, 0, 0.25], ["Sr", "8j", 0.1779, 0.3161, 0], ["Mg", "4b", 0.5, 0, 0.25], ["Ge", "8j", 0.2195, 0.6097, 0]], "relaxed_in": "r²SCAN", "starting_structure": "a calculated one from the Alexandria database"}, "ground_state": {"method": "r²SCAN", "program": "dft", "energy_above_hull_meV_per_atom": 70, "magnetic_order": "none"}, "notes_on_the_results": {"notes": ["The zone's boundary is listed only where a wave doubles the cell. The softest mode there has 82% of its kinetic energy on Sr and 18% on Ge. Sr moves furthest.", "The spectrum has no gap wider than 6 cm⁻¹.", "The remaining notes are on the crystal's structure and ground state.", "At its size, the gap in r²SCAN is typically 20 to 40% too narrow, by our tests, and can be under half the real one."]}, "run_times": {"this_property": ["r²SCAN single point (12 atoms, 128 k-points): 41 s on 4 vCPUs (Intel Xeon).", "r²SCAN single point, 48 runs: from 19 s (12 atoms, 128 k-points) to 96 s (24 atoms, 64 k-points) on 16 vCPUs, summing to 38 min.", "r²SCAN DFPT permittivity and Born charges with their ground state (12 atoms, 120 k-points, further k-points of its own for the field's response): 66 s on 16 vCPUs (AMD EPYC).", "phonopy, phonon spectrum and thermal properties from given force constants (12 atoms): 8 s on 4 vCPUs (Intel Xeon).", "phonopy, phonon density of states from given force constants (12 atoms): 4 s on 4 vCPUs (Intel Xeon).", "phonopy, phonon dispersion from given force constants (12 atoms): 1 s on 4 vCPUs (Intel Xeon).", "Together these used 10 vCPU-hours."]}}